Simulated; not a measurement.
{"formula": "BaAs2S4", "space_group": "Cc", "property": "refractive index and optical absorption", "method": {"name": "r²SCAN+rVV10 by independent particles, moved to HSE06's gap, without excitons, local fields, phonons or spin–orbit coupling", "program": "dft", "known_error": "In our tests on 54 crystals with direct gaps over 1.2 eV, it missed the refractive index measured below the gap by 3% on average, while Abbe numbers were about a quarter too high, and absorption near the edge was often only half the measured."}, "notes": ["The onsets share the error of HSE06's gap. In our tests on 150 semiconductors to which it gave 1 to 4 eV, HSE06 missed the measured gap by 0.3 eV on average, and was up to about 1 eV too narrow in ionic ones.", "The remaining notes are on the crystal's structure and ground state.", "The gap in r²SCAN+rVV10 is typically 20 to 30% too narrow, by our tests."], "structure": {"cell": {"a": 9.706, "b": 8.267, "c": 10.197, "beta": 112.92}, "sites": [["Ba", "4a", 0, 0.1268, 0], ["As", "4a", 0.0673, 0.4529, 0.7644], ["As", "4a", 0.3355, 0.1572, 0.8819], ["S", "4a", 0.0908, 0.1808, 0.7211], ["S", "4a", 0.2044, 0.4471, 0.9933], ["S", "4a", 0.3328, 0.0936, 0.2663], ["S", "4a", 0.4635, 0.3152, 0.8005]], "relaxed_in": "r²SCAN+rVV10", "starting_structure": "a calculated one from the Alexandria database"}, "values": {"refractive_index_at_long_wavelengths": 2.5, "electronic_permittivity": 6.25, "refractive_index_at_589_nm": 2.7, "refractive_index_at_589_nm_by_polarisation": {"nearly perpendicular to the ab plane": 2.49, "at 7° from a": 2.79, "along b": 2.81}, "birefringence_at_long_wavelengths": 0.251, "birefringence_at_589_nm": 0.323, "abbe_number": 8.6, "onset_of_direct_absorption_at_1_per_μm_eV": 2.91, "onset_above_band_gap_eV": 0.1, "onset_of_direct_absorption_at_10_per_μm_eV": 3.24, "direct_absorption_at_589_nm_per_μm": 0, "efficiency_of_an_ideal_solar_cell_0.5_μm_thick_by_direct_absorption_percent": 5.5}, "ground_state": {"method": "r²SCAN+rVV10", "program": "dft", "energy_above_hull_meV_per_atom": 58, "magnetic_order": "none"}, "notes_on_the_results": {"notes": ["Every transition is moved up by 0.56 eV, which makes the least direct gap 2.89 eV, as in HSE06. The band gap in HSE06 is 2.81 eV, and without phonons nothing is absorbed between the two.", "The transition across r²SCAN+rVV10's least direct gap, at Γ, is forbidden or nearly so: its Kane energy 2|p|²/m is under 0.01 eV. The first transition at that point whose mean Kane energy is 1 eV or more lies 1.05 eV higher.", "The polarisations' onsets lie close together: their spread, from where one reaches 1 per μm to where all do, is 0.06 eV.", "Up to 10 eV, the mean ε₂, smoothed by 0.1 eV, has peaks of 8.4 at 3.9 eV, 8.0 at 4.7 eV and 7.3 at 6.3 eV.", "Sunlight (AM1.5G) offers 3.0 mA/cm² above the band gap of 2.81 eV, of which a film 500 nm thick on a mirror, with no reflection at its front, absorbs 2.4 by direct transitions. With only the radiative loss of a perfect absorber with that gap, a film's efficiency would be 5.5%.", "The remaining notes are on the crystal's structure and ground state.", "The crystal lies 58 meV per atom above another structure of this formula, one built by analogy with a form of BaSb₂S₄, in space group P2_1/c."]}, "run_times": {"this_property": ["HSE06 single point with band energies (14 atoms, 30 k-points, bands at 6 k-points): 36 s on 16 vCPUs (AMD EPYC).", "r²SCAN+rVV10 single point with independent-particle optics (14 atoms, 48 k-points, 142 bands, k·p interpolation between the k-points): 79 s on 4 vCPUs (AMD EPYC).", "r²SCAN+rVV10 single point with independent-particle optics (14 atoms, 48 k-points, 1 k-point for the optics, 36 empty bands): 52 s on 4 vCPUs (AMD EPYC).", "Together these used 18 vCPU-minutes."]}}